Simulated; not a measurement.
{"formula": "CuN3", "space_group": "I4_1/amd", "property": "relaxed structure and ground state", "method": {"name": "PBEsol", "program": "dft", "in_general": "The crystal is relaxed with density functional theory in a plane-wave PAW code, using PBEsol, a GGA functional, with spin. DFT starts from a learned potential's guess (PET-MAD or PET-OMat) where that lies near the starting structure, and from the starting structure too where the guess goes far. A few collinear magnetic orders are tried wherever a moment survives, and the relaxation keeps the starting symmetry unless such an order lowers it. All this is at 0 K, for perfectly ordered crystals, without zero-point energy, spin–orbit coupling, a Hubbard U or long-range dispersion forces."}, "structure": {"origin_choice": 2, "cell": {"a": 8.585, "c": 5.773}, "sites": [["Cu", "8c", 0, 0, 0], ["N", "8d", 0, 0, 0.5], ["N", "16h", 0, 0.0464, 0.6917]], "relaxed_in": "PBEsol", "starting_structure": "a measured one from the Crystallography Open Database", "before_relaxation": {"space_group": "I4_1/a", "origin_choice": 2, "cell": {"a": 8.653, "c": 5.594}, "sites": [["Cu", "8c", 0, 0, 0], ["N", "8d", 0, 0, 0.5], ["N", "16f", 0.077, 0.077, 0.375]]}}, "values": {"volume_Å3_per_atom": 13.29, "density_g_per_cm3": 3.3, "formation_energy_eV_per_atom": 0.536, "band_gap_eV": 1.33, "least_direct_gap_eV": 1.33, "magnetic_order": "none"}, "measured": ["The calculation began from the structure of COD 2310148 (Wilsdorf, Acta Crystallographica, 1948, doi:10.1107/S0365110X48000314)."], "notes_on_the_results": {"notes": ["Relaxed CuN₃: space group I4_1/amd, 16 atoms in the primitive cell, 13.29 Å³ per atom, 3.30 g/cm³", "The crystal began in space group I4_1/a with 16 atoms in the primitive cell, and ended within 0.03 Å of this higher symmetry.", "Neighbours: Cu has 2 N at 1.82 Å (180° apart). N1 has 2 N at 1.18 Å (180° apart). N2 has 1 N at 1.18 Å and 1 Cu at 1.82 Å (N–N–Cu 148°). The shortest Cu–Cu distance is 3.36 Å.", "The strongest bonds, judged by their lengths, form chains, and the shortest contact between those is Cu–N at 2.79 Å.", "DFT ends in this structure both from the starting structure and from a learned potential's guess.", "Formation energy: 0.536 eV per atom, from fcc Cu (space group Fm-3m) and N₂ molecules.", "Magnetism: no moments survive from a start with parallel spins.", "Band gap (PBEsol): 1.33 eV, direct, at Γ."]}, "run_times": {"this_calculation": ["The learned potential PET-MAD, first guess at the structure, which DFT may not use (16 atoms): 13 s on 4 vCPUs (Intel Xeon).", "PBEsol single point, 2 runs (16 atoms, 45 k-points, spin-polarised): 6 to 7 s each on 4 vCPUs (AMD EPYC).", "PBEsol relaxation, 4 runs (16 atoms): from 10 s (32 k-points, 6 steps) to 44 s (45 k-points, 17 steps) on 4 vCPUs (AMD EPYC), summing to 89 s.", "PBEsol single point with band energies, 2 runs (16 atoms, 45 k-points): 3 s (bands at 3 k-points) and 5 s (bands at 36 k-points) on 4 vCPUs (AMD EPYC).", "Together these used 8.2 vCPU-minutes."]}}